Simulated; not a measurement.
{"formula": "Y5Sn3P", "space_group": "P6_3/mcm", "property": "Mössbauer parameters", "of": {"nucleus": "119Sn"}, "method": {"name": "r²SCAN", "program": "dft", "known_error": "In our tests its isomer shifts missed 27 measured ones by 0.12 mm/s on average, and its splittings were typically a quarter off, and too large for tin(II)."}, "notes": ["The parameters are for atoms at rest. Velocities are for the γ ray of 23.87 keV. The splitting has the sign of eQVzz, for the excited level's tabulated quadrupole moment Q of −132 mb (Stone, IAEA, INDC(NDS)-0833, 2021).", "The isomer shift is against CaSnO₃ or SnO₂, from the density at the nucleus by a straight line that is fitted to the measured shifts of 27 sites. How well it ranks similar crystals hasn't been tested.", "Spin–orbit coupling is left out, which can move the gradients at and beside Sn. In our tests it moved some heavy elements' by next to nothing, and Bi's in Bi₂Se₃ by over half."], "caution": "The crystal's structure or ground state is in some doubt; see the notes after the results.", "structure": {"cell": {"a": 9.03, "c": 6.833}, "sites": [["Y", "4d", "1/3", "2/3", 0], ["Y", "6g", 0.2385, 0, 0.25], ["Sn", "6g", 0.598, 0, 0.25], ["P", "2b", 0, 0, 0]], "relaxed_in": "r²SCAN", "starting_structure": "a guess, made by putting other elements into another crystal's structure, and relaxing or resizing it with learned potentials"}, "values": {"sites": {"Sn": {"isomer_shift_mm_per_s": 1.83, "quadrupole_splitting_mm_per_s": -0.94, "Vzz_1e21_V_per_m2": 11.3, "asymmetry": 0.04, "Vzz_axis": "along c"}}}, "ground_state": {"method": "r²SCAN", "program": "dft", "energy_above_hull_meV_per_atom": 0, "magnetic_order": "none"}, "notes_on_the_results": {"notes": ["By Löwdin's projections, Sn's valence shell holds 1.38 s and 3.31 p electrons, of which the p orbital along the axis of Vzz holds 1.04 electrons, and the two across it 1.14 each on average. These counts move charge from anions to cations, so they compare only between sites with like neighbours, and to about 0.03 electron. In our tests an imbalance of under 0.2 electron followed the gradient poorly. In a few test crystals an s electron was worth about +3.6 mm/s of shift, and a p electron −0.4.", "The remaining notes are on the crystal's structure and ground state.", "The ground state's bands, in r²SCAN, touch or overlap only slightly, and that functional can close a real gap."]}, "run_times": {"this_property": ["r²SCAN single point with electric field gradients, 2 runs (18 atoms): 16 s (288 k-points) and 20 s (490 k-points) on 16 vCPUs (AMD EPYC).", "r²SCAN single point (18 atoms, 288 k-points): 21 s on 16 vCPUs (AMD EPYC).", "Together these used 15 vCPU-minutes."]}}